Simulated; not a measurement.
{"formula": "SrPdSn2Si", "space_group": "I4mm", "property": "orbital make-up of the electronic states", "method": {"name": "r²SCAN, with Löwdin's projections of the states", "program": "our DFT code", "known_error": "In our tests on 61 crystals, our DFT code and VASP agreed within 0.05 eV on a centre and 1 point on a share nine times in ten, but another choice of orbitals often changes a share by 10 to 60% of itself, and typically moves a centre by 0.1 eV, or by 0.3 for an early metal's d and 0.7 for a metal's p."}, "notes": ["Our DFT code projects the states on free atoms' orbitals, made orthogonal by Löwdin's method, and our own script averages over energy, so counts and shares are approximate.", "A shell's centre is the mean energy of the middle 80% of its filled states, over all its element's atoms, and its marks are the means around their 10% and 90% points. Its count includes its share of the bonds, so a formally empty shell has one too.", "Energies are from the Fermi level, and states are counted down to −12 eV, or −17 for Sn 5s, Sn 5p and Si 3p. A shell may have gaps between its marks, so its centre is a mean and needn't be a level. Weight in a distant band can pull a mark far out, and the centre too.", "Densities of states are of both spins, and are converged to about 5%, except beside narrow peaks and in dips. Those at the Fermi level are averaged over about 0.1 eV, so beside a steep edge they take in its tail.", "The rest of the states lies in shells that aren't named, such as most elements' outer s, or in no orbital, as between the atoms. Most metals' empty p shells aren't projected on, so their neighbours' counts and shares take in part of that weight.", "The empty d shell of Sr is projected on for the shares, and not for the counts.", "The d shell of Sr is wide enough to take in part of the neighbours' states, so its weight at the Fermi level can be too high.", "These states are calculated without spin–orbit coupling, which would split Sn 5p."], "structure": {"cell": {"a": 4.648, "c": 10.865}, "sites": [["Sr", "2a", 0, 0, 0], ["Pd", "2a", 0, 0, 0.3723], ["Sn", "4b", 0, 0.5, 0.2441], ["Si", "2a", 0, 0, 0.5887]], "relaxed_in": "r²SCAN", "starting_structure": "a calculated one from the Open Quantum Materials Database"}, "values": {"filled_shells": {"Pd 4d": {"electrons_per_atom": 9.4, "centre_eV": -3.74, "lower_mark_eV": -5.1, "upper_mark_eV": -2.3}, "Sn 5s": {"electrons_per_atom": 1.5, "centre_eV": -7.2, "lower_mark_eV": -10.4, "upper_mark_eV": -1.7}, "Sn 5p": {"electrons_per_atom": 2.7, "centre_eV": -3.33, "lower_mark_eV": -7.9, "upper_mark_eV": -0.7}, "Si 3p": {"electrons_per_atom": 3.0, "centre_eV": -3.09, "lower_mark_eV": -7.1, "upper_mark_eV": -0.7}}, "states_at_the_fermi_level_per_eV_per_atom": 0.3, "mean_states_per_eV_per_atom_in_ranges_from_the_fermi_level": {"−1.5 to 0 eV": 0.42, "−0.3 to 0 eV": 0.29, "0 to 0.3 eV": 0.31, "0 to 1.5 eV": 0.29}, "shares_at_the_fermi_level_percent": {"Sn 5p": 39, "Si 3p": 23, "Sr 4d": 13, "Pd 4d": 10, "Sn 5s": 7, "the rest": 8}, "states_at_the_fermi_level_per_eV_per_atom_of_its_element": {"Sr 4d": 0.19, "Pd 4d": 0.16, "Sn 5s": 0.052, "Sn 5p": 0.3, "Si 3p": 0.36}}, "ground_state": {"method": "r²SCAN", "program": "our DFT code", "energy_above_hull_meV_per_atom": 32, "magnetic_order": "none"}, "notes_on_the_results": {"notes": ["Within 1.5 eV of the Fermi level the density of states, per eV and atom and averaged over about 0.1 eV, is highest (0.66) at the upper end of that range. Within 1.5 eV of the Fermi level it is lowest (0.20) at +0.70 eV."]}, "run_times": {"this_property": ["Our DFT code, r²SCAN single point with density of states, 2 runs (5 atoms, 8×8×8 k-mesh, 15×15×15 k-mesh for the density of states): 50 to 52 s each on 4 vCPUs (AMD EPYC).", "Of these, the runs added for the analysis of the shells (methods run: r²SCAN) used 3.5 vCPU-minutes.", "Of these, the runs added for the analysis of the Fermi level (methods run: r²SCAN) used 3.3 vCPU-minutes.", "A calculation may also rest on runs that weren't added for it."]}}